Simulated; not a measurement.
{"formula": "Ba3(BO3)(PO4)", "space_group": "P6_3mc", "property": "electric field gradients and quadrupole couplings", "method": {"name": "r²SCAN", "program": "dft", "known_error": "In our tests on 74 crystals, 83 quadrupole couplings of various elements lay typically 10% from the measured ones, and within 25% four times in five, though small ones can be far off."}, "notes": ["The gradients are for atoms at rest. Vzz is the tensor's principal value of largest size. A coupling is the size of eQVzz/h, for the isotope's tabulated quadrupole moment Q (Stone, IAEA, INDC(NDS)-0833, 2021). A site's number counts its element's sites in the structure's order.", "The remaining notes are on the crystal's structure and ground state.", "The gap in r²SCAN is typically 20 to 30% too narrow, by our tests."], "structure": {"cell": {"a": 5.521, "c": 14.723}, "sites": [["Ba", "2a", 0, 0, 0], ["Ba", "2b", "1/3", "2/3", 0.1213], ["Ba", "2b", "1/3", "2/3", 0.8374], ["B", "2b", "1/3", "2/3", 0.4787], ["P", "2a", 0, 0, 0.2231], ["O", "2a", 0, 0, 0.3276], ["O", "6c", 0.1511, 0.8489, 0.6866], ["O", "6c", 0.4786, 0.5214, 0.478]], "relaxed_in": "r²SCAN", "starting_structure": "a calculated one from the Materials Project"}, "values": {"sites": {"Ba1": {"Vzz_1e21_V_per_m2": 8.36, "asymmetry": 0.0, "isotope": "137Ba", "quadrupole_coupling_size_MHz": 47.7, "highest_NQR_line_MHz": 23.9}, "Ba2": {"Vzz_1e21_V_per_m2": 6.55, "asymmetry": 0.0, "isotope": "137Ba", "quadrupole_coupling_size_MHz": 37.4, "highest_NQR_line_MHz": 18.7}, "Ba3": {"Vzz_1e21_V_per_m2": -21.0, "asymmetry": 0.0, "isotope": "137Ba", "quadrupole_coupling_size_MHz": 120, "highest_NQR_line_MHz": 59.9}, "B": {"Vzz_1e21_V_per_m2": 2.69, "asymmetry": 0.0, "Vzz_axis": "along c", "isotope": "11B", "quadrupole_coupling_size_MHz": 2.64, "highest_NQR_line_MHz": 1.32}, "P": {"Vzz_1e21_V_per_m2": 0.072, "asymmetry": 0.0}, "O1": {"Vzz_1e21_V_per_m2": 6.67, "asymmetry": 0.0, "isotope": "17O", "quadrupole_coupling_size_MHz": 4.13, "highest_NQR_line_MHz": 1.24}, "O2": {"Vzz_1e21_V_per_m2": 6.22, "asymmetry": 0.01, "isotope": "17O", "quadrupole_coupling_size_MHz": 3.85, "highest_NQR_line_MHz": 1.16}, "O3": {"Vzz_1e21_V_per_m2": -5.42, "asymmetry": 0.7, "isotope": "17O", "quadrupole_coupling_size_MHz": 3.35, "highest_NQR_line_MHz": 0.933}}}, "ground_state": {"method": "r²SCAN", "program": "dft", "energy_above_hull_meV_per_atom": 29, "magnetic_order": "none"}, "notes_on_the_results": {"notes": ["By Löwdin's projections, B's p orbital along the axis of Vzz holds 0.54 electrons, and the two across it 0.65 each on average. These counts move charge from anions to cations, so they compare only between sites with like neighbours, and to about 0.03 electron. In our tests an imbalance of under 0.2 electron followed the gradient poorly."]}, "run_times": {"this_property": ["r²SCAN single point with electric field gradients (24 atoms, 147 k-points): 26 s on 4 vCPUs (AMD EPYC).", "r²SCAN single point (24 atoms, 147 k-points): 31 s on 4 vCPUs (AMD EPYC).", "Together these used 3.8 vCPU-minutes."]}}